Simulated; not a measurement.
{"formula": "CsUS3", "space_group": "Pm-3m", "property": "band gap", "method": {"name": "HSE06, without phonons or spin–orbit coupling", "program": "dft", "known_error": "We have no test on such magnets, and in our tests on four magnetic dioxides of actinides HSE06 missed the measured gap by 0.3 eV on average."}, "notes": ["Whether the gap is direct is judged in the zone of the magnetic cell, which is twice as large as the crystal's primitive cell and folds its bands.", "HSE06 with spin–orbit coupling isn't set up here for magnets.", "Spin–orbit coupling, which is left out, splits a partly filled f shell, and may change this gap markedly.", "The remaining notes are on the crystal's structure and ground state.", "A partly filled 5f shell has several states in r²SCAN, and a calculation can end in one that is up to 0.1 eV per atom above the lowest, with another gap and another ranking of the magnetic orders.", "The ground state's moments on uranium are the spins alone, without the orbital moments that spin–orbit coupling brings. The real moments on uranium, and their order, may be quite different, or they may vanish.", "r²SCAN puts the filled 5f levels of uranium too high and the empty ones too low, so the real gap may be much wider than r²SCAN's.", "r²SCAN+rVV10 can choose the wrong magnetic order, or give one to a crystal that really has none."], "structure": {"cell": {"a": 5.22}, "sites": [["Cs", "1a", 0, 0, 0], ["U", "1b", 0.5, 0.5, 0.5], ["S", "3c", 0, 0.5, 0.5]], "relaxed_in": "r²SCAN+rVV10", "starting_structure": "a calculated one from the Alexandria database"}, "values": {"band_gap_eV": 1.54, "gap_type": "direct", "least_direct_gap_eV": 1.54, "band_gap_with_spin_orbit_eV": null}, "ground_state": {"method": "r²SCAN+rVV10", "program": "dft", "energy_above_hull_meV_per_atom": 0, "band_gap_eV": 0.98, "magnetic_order": "antiferromagnetic"}, "run_times": {"this_property": ["HSE06 single point with band energies, 2 runs (10 atoms, 3×3×3 k-mesh, bands at 3 k-points, spin-polarised): 88 s to 2.7 min each on 16 vCPUs (Intel Xeon).", "PBEsol+U single point, 3 runs (10 atoms, 2×2×2 k-mesh, spin-polarised): 7 s to 2.6 min each on 4 vCPUs (Intel Xeon), summing to 2.8 min.", "PBEsol+U search for the lowest filling of the orbitals (10 atoms, 2×2×2 k-mesh, spin-polarised, light settings): 3.1 min on 4 vCPUs (Intel Xeon).", "Together these used 91 vCPU-minutes."]}}